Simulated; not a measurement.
{"series": "Core levels after a step on α-cristobalite SiO₂(101) with 4.9 single silanols per nm²: CuL₂ binds at O–H and loses L as HL", "what_changes": "the ligand L", "about": "These values are gathered from the members' own records, and the series may have further members that aren't given here. A pair of members is compared in the methods that have both. The methods disagree on it if two put it in opposite orders, each by more than any stated margin, and it's otherwise too close to tell if one is within that margin. Signs are counted likewise. A percentage is null where the mean size is within the margin. Agreement between methods doesn't show that they're right.", "quantities": [{"quantity": "Cu 2p3/2 binding energy from the clean face's vacuum level, in eV", "methods_and_checks": ["Plane-wave PAW DFT in VASP 6.6.1, as the difference of total energies with and without a core hole, corrected on a surface for the hole's periodic images. Each functional takes the same structure, which r²SCAN+rVV10 in our DFT code relaxed, mostly from a learned potential's proposal. Each element's binding energies are tied to one measured line, so the functionals' agreement on their size shows little, and it's their changes between members that test them. The runs have a frozen core, and on our test molecules r²SCAN's 2p shifts of Al, Si, P and S were on average 6 to 7% larger than all-electron PySCF's, by up to 0.6 eV, and some metals' were off by as large a share or more. A small shift whose initial- and final-state parts nearly cancel can be off by a larger one. A member with unlike atoms of an element gives the sort that its note names. Unless the quantity names an element, that atom can be of another element from one member to the next, as the one that binds comes first. Outside metals each face has its own zero, its vacuum level, so a change of binding energy between faces includes that of their potentials, and spectra wouldn't show it as it stands. Members can differ in their site and coverage, and their own records have the known errors."], "members": [{"member": "acac", "note": "2p3/2 of Cu in C5H7CuO2, bonded to 2 O, and to O of the surface; its own record has a doubt; its sort is unchecked against measurements. Its energy was slow to settle, probably as electrons drifted into a level that the hole pulls down, so every functional's value may include some or all of that transfer.", "HSE06": 940.05, "PBEsol": 939.1}, {"member": "dmap", "note": "2p3/2 of Cu in C5H12CuNO, bonded to O and N, and to 2 O of the surface; its own record has a doubt; its sort is unchecked against measurements", "r²SCAN": 939.79, "HSE06": 940.32, "PBEsol": 939.5}, {"member": "hfac", "note": "2p3/2 of Cu in C5HCuF6O2, bonded to 2 O, and to O of the surface; its own record has a doubt; its sort is unchecked against measurements. Its energy was slow to settle, probably as electrons drifted into a level that the hole pulls down, so every functional's value may include some or all of that transfer.", "HSE06": 940.43, "PBEsol": 939.39}]}, {"quantity": "O 1s binding energy from the clean face's vacuum level, in eV", "methods_and_checks": ["Plane-wave PAW DFT in VASP 6.6.1, as the difference of total energies with and without a core hole, corrected on a surface for the hole's periodic images. Each functional takes the same structure, which r²SCAN+rVV10 in our DFT code relaxed, mostly from a learned potential's proposal. Each element's binding energies are tied to one measured line, so the functionals' agreement on their size shows little, and it's their changes between members that test them. The runs have a frozen core, and on our test molecules r²SCAN's 2p shifts of Al, Si, P and S were on average 6 to 7% larger than all-electron PySCF's, by up to 0.6 eV, and some metals' were off by as large a share or more. A small shift whose initial- and final-state parts nearly cancel can be off by a larger one. A member with unlike atoms of an element gives the sort that its note names. Unless the quantity names an element, that atom can be of another element from one member to the next, as the one that binds comes first. Outside metals each face has its own zero, its vacuum level, so a change of binding energy between faces includes that of their potentials, and spectra wouldn't show it as it stands. Members can differ in their site and coverage, and their own records have the known errors."], "members": [{"member": "acac", "note": "1s of O in C5H7CuO2, bonded to C and Cu; its sort is unchecked against measurements", "r²SCAN": 537.93, "HSE06": 537.93, "PBEsol": 537.96}, {"member": "dmap", "note": "1s of O in C5H12CuNO, bonded to C and Cu; its sort is unchecked against measurements", "r²SCAN": 537.05, "HSE06": 537.02, "PBEsol": 537.21}, {"member": "hfac", "note": "1s of O in C5HCuF6O2, bonded to C and Cu; its sort is unchecked against measurements", "r²SCAN": 538.75, "HSE06": 538.82, "PBEsol": 538.67}], "agreement": {"margin": 0.1, "all methods": {"on_each_member's_sign": {"agree": 3, "disagree": 0}, "on_each_pair's_order": {"agree": 3, "disagree": 0}}, "HSE06 against r²SCAN": {"on_each_member's_sign": {"agree": 3, "disagree": 0}, "on_each_pair's_order": {"agree": 3, "disagree": 0}, "mean_difference": 0.0133, "mean_absolute_difference_as_percent_of_the_mean_size": 0.0, "mean_absolute_difference_in_changes_between_members_as_percent_of_their_mean_size": 5.9}, "PBEsol against r²SCAN": {"on_each_member's_sign": {"agree": 3, "disagree": 0}, "on_each_pair's_order": {"agree": 3, "disagree": 0}, "mean_difference": 0.0367, "mean_absolute_difference_as_percent_of_the_mean_size": 0.0, "mean_absolute_difference_in_changes_between_members_as_percent_of_their_mean_size": 14.1}}}, {"quantity": "C 1s binding energy from the clean face's vacuum level, in eV", "methods_and_checks": ["Plane-wave PAW DFT in VASP 6.6.1, as the difference of total energies with and without a core hole, corrected on a surface for the hole's periodic images. Each functional takes the same structure, which r²SCAN+rVV10 in our DFT code relaxed, mostly from a learned potential's proposal. Each element's binding energies are tied to one measured line, so the functionals' agreement on their size shows little, and it's their changes between members that test them. The runs have a frozen core, and on our test molecules r²SCAN's 2p shifts of Al, Si, P and S were on average 6 to 7% larger than all-electron PySCF's, by up to 0.6 eV, and some metals' were off by as large a share or more. A small shift whose initial- and final-state parts nearly cancel can be off by a larger one. A member with unlike atoms of an element gives the sort that its note names. Unless the quantity names an element, that atom can be of another element from one member to the next, as the one that binds comes first. Outside metals each face has its own zero, its vacuum level, so a change of binding energy between faces includes that of their potentials, and spectra wouldn't show it as it stands. Members can differ in their site and coverage, and their own records have the known errors."], "members": [{"member": "acac", "note": "1s of C in C5H7CuO2, bonded to O and 2 C; its sort is unchecked against measurements", "r²SCAN": 292.92, "HSE06": 293.16, "PBEsol": 292.82}, {"member": "dmap", "note": "1s of C in C5H12CuNO, bonded to 3 H and N; the mean of 1 at 291.73 and 1 at 292.28 in r²SCAN; its sort is unchecked against measurements", "r²SCAN": 292.0, "HSE06": 292.01, "PBEsol": 291.97}, {"member": "hfac", "note": "1s of C in C5HCuF6O2, bonded to 3 F and C; its sort is unchecked against measurements", "r²SCAN": 298.52, "HSE06": 298.87, "PBEsol": 298.23}], "agreement": {"margin": 0.1, "all methods": {"on_each_member's_sign": {"agree": 3, "disagree": 0}, "on_each_pair's_order": {"agree": 3, "disagree": 0}}, "HSE06 against r²SCAN": {"on_each_member's_sign": {"agree": 3, "disagree": 0}, "on_each_pair's_order": {"agree": 3, "disagree": 0}, "mean_difference": 0.2, "mean_absolute_difference_as_percent_of_the_mean_size": 0.1, "mean_absolute_difference_in_changes_between_members_as_percent_of_their_mean_size": 5.2}, "PBEsol against r²SCAN": {"on_each_member's_sign": {"agree": 3, "disagree": 0}, "on_each_pair's_order": {"agree": 3, "disagree": 0}, "mean_difference": -0.14, "mean_absolute_difference_as_percent_of_the_mean_size": 0.0, "mean_absolute_difference_in_changes_between_members_as_percent_of_their_mean_size": 4.0}}}, {"quantity": "shift from the substrate's own line, of a surface atom that the species has changed, in eV", "methods_and_checks": ["Plane-wave PAW DFT in VASP 6.6.1, as the difference of total energies with and without a core hole, corrected on a surface for the hole's periodic images. Each functional takes the same structure, which r²SCAN+rVV10 in our DFT code relaxed, mostly from a learned potential's proposal. Each element's binding energies are tied to one measured line, so the functionals' agreement on their size shows little, and it's their changes between members that test them. The runs have a frozen core, and on our test molecules r²SCAN's 2p shifts of Al, Si, P and S were on average 6 to 7% larger than all-electron PySCF's, by up to 0.6 eV, and some metals' were off by as large a share or more. A small shift whose initial- and final-state parts nearly cancel can be off by a larger one. A member with unlike atoms of an element gives the sort that its note names. Unless the quantity names an element, that atom can be of another element from one member to the next, as the one that binds comes first. Outside metals each face has its own zero, its vacuum level, so a change of binding energy between faces includes that of their potentials, and spectra wouldn't show it as it stands. Members can differ in their site and coverage, and their own records have the known errors."], "members": [{"member": "acac", "note": "1s of surface O bonded to Si, and to Cu of the species; its sort is unchecked against measurements", "r²SCAN": -1.9, "HSE06": -1.82, "PBEsol": -1.82}, {"member": "dmap", "note": "1s of surface O bonded to Si, and to Cu of the species; its sort is unchecked against measurements", "r²SCAN": -1.74, "HSE06": -1.71, "PBEsol": -1.63}, {"member": "hfac", "note": "1s of surface O bonded to Si, and to Cu of the species; its sort is unchecked against measurements", "r²SCAN": -1.62, "HSE06": -1.53, "PBEsol": -1.56}], "agreement": {"margin": 0.1, "all methods": {"on_each_member's_sign": {"agree": 3, "disagree": 0}, "on_each_pair's_order": {"agree": 2, "disagree": 0, "too_close_to_tell": 1}}, "HSE06 against r²SCAN": {"on_each_member's_sign": {"agree": 3, "disagree": 0}, "on_each_pair's_order": {"agree": 3, "disagree": 0}, "mean_difference": 0.0667, "mean_absolute_difference_as_percent_of_the_mean_size": 3.8, "mean_absolute_difference_in_changes_between_members_as_percent_of_their_mean_size": 21.4}, "PBEsol against r²SCAN": {"on_each_member's_sign": {"agree": 3, "disagree": 0}, "on_each_pair's_order": {"agree": 2, "disagree": 0, "too_close_to_tell": 1}, "mean_difference": 0.0833, "mean_absolute_difference_as_percent_of_the_mean_size": 4.8, "mean_absolute_difference_in_changes_between_members_as_percent_of_their_mean_size": 17.9}}}]}